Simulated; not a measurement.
{"formula": "La2Ni5Al5", "space_group": "Pm", "property": "relaxed structure and formation energy", "method": {"name": "r²SCAN", "program": "dft", "known_error": "On alloys and other crystals with few anions or none in our tests, it missed measured formation enthalpies by 0.05 eV per atom and volumes by 1.5% on average. Its competing phases and elements may have used any of our builds. Put on one zero, their energies agreed within 0.13 meV per atom in nine of ten, but about one magnetic run in fifty ended in another state."}, "notes": ["A learned potential took the relaxation's first steps, and DFT finished it. No distortion of lower symmetry was looked for, except any that an order of spins or orbitals brings, so the crystal may be unstable against one.", "The hull is built from a list of measured and predicted phases of these elements, in the same method. Most of those were relaxed by a learned potential and then loosely by DFT, which in a few left the potential's cell as it was.", "In our tests the cohesive energies of 22 transition metals missed by 0.4 eV per atom on average, and a compound carries its elements' errors in proportion.", "The states at the Fermi level are averaged over about 0.1 eV.", "A label such as La1 counts that element's sites, in the structure's order.", "The formation energy is relative to double hcp La, ferromagnetic fcc Ni and fcc Al.", "Our list of phases has no other structure of this formula, so none was compared."], "values": {"formation_energy_eV_per_atom": -0.56, "energy_above_hull_meV_per_atom": 46, "cohesive_energy_eV_per_atom": 4.65, "band_gap_eV": 0.0, "states_at_fermi_level_per_eV_per_atom": 0.63, "unenhanced_sommerfeld_coefficient_mJ_per_K2_per_mol_of_atoms": 1.49, "density_g_per_cm3": 6.03, "volume_Å3_per_atom": 16.21, "magnetic_order": "none", "dimensions_of_bonding": 3, "is_polar": true, "nearest_neighbours_Å": {"Ni–Al": 2.44, "Ni–Ni": 2.52, "La–Ni": 2.74}, "neighbours": {"La1 and La3": "8 Ni at 3.11 to 3.20 Å and 10 Al at 3.12 to 3.35 Å", "La2 and La4": "7 Ni at 3.12 to 3.21 Å and 11 Al at 3.13 to 3.35 Å", "La5": "8 Ni (6 at 2.75 to 2.93 and 2 at 3.29 Å) and 10 Al at 3.31 to 3.48 Å", "La6": "10 Ni (6 at 2.74 to 2.89 and 4 at 3.34 to 3.35 Å) and 8 Al at 3.24 to 3.45 Å", "Ni1, Ni2 and Ni3": "4 Ni at 2.52 to 2.54 Å, 4 Al at 2.57 to 2.71 Å and 4 La at 3.14 to 3.35 Å", "Ni4, Ni5, Ni10 and Ni14": "4 Al at 2.45 to 2.54 Å, 4 Ni at 2.52 to 2.93 Å and 3 La (1 at 2.74 to 2.77 and 2 at 3.11 to 3.13 Å)", "Ni6, Ni12, Ni13 and Ni15": "6 Al at 2.49 to 2.57 Å, 2 Ni at 2.74 to 2.89 Å and 3 La at 2.88 to 3.21 Å", "Ni7 and Ni11": "4 Al at 2.44 to 2.54 Å, 4 Ni at 2.53 to 2.91 Å and 3 La at 2.83 to 3.14 Å", "Ni8 and Ni9": "6 Al at 2.51 to 2.54 Å, 2 Ni at 2.78 to 2.89 Å and 3 La (1 at 2.83 to 2.84 and 2 at 3.18 to 3.20 Å)", "Al1, Al5, Al6, Al12 and Al15": "4 Ni at 2.51 to 2.53 Å, 4 Al at 2.69 to 2.83 Å and 4 La at 3.21 to 3.45 Å", "Al2, Al3, Al4 and Al8": "5 Ni at 2.44 to 2.61 Å, 3 Al at 2.71 to 2.88 Å and 4 La at 3.12 to 3.36 Å", "Al7 and Al14": "4 Ni at 2.49 to 2.52 Å, 4 Al at 2.69 to 2.83 Å and 4 La at 3.19 to 3.48 Å", "Al9 and Al11": "6 Ni at 2.44 to 2.69 Å, 2 Al at 2.83 to 2.85 Å and 4 La at 3.23 to 3.32 Å", "Al10 and Al13": "6 Ni at 2.45 to 2.71 Å, 2 Al at 2.82 to 2.88 Å and 4 La at 3.28 to 3.34 Å"}, "lowest_mixture_of_other_formulas": [{"formula": "LaNi2Al3", "space_group": "Cmcm", "share_of_atoms": 0.5, "formation_energy_eV_per_atom": -0.654, "structure_is_from": "the Materials Project"}, {"formula": "LaNi2Al", "space_group": "R-3m", "share_of_atoms": 0.333, "formation_energy_eV_per_atom": -0.5, "structure_is_from": "Alexandria"}, {"formula": "NiAl", "space_group": "Pm-3m", "share_of_atoms": 0.167, "formation_energy_eV_per_atom": -0.676, "structure_is_from": "the Materials Project"}], "energy_above_that_mixture_meV_per_atom": 46}, "structure": {"cell": {"a": 9.047, "b": 4.122, "c": 15.655, "beta": 89.95}, "sites": [["La", "1a", 0, 0, 0], ["La", "1a", -0.0012, 0, 0.3332], ["La", "1a", 0.4959, 0, 0.8323], ["La", "1a", 0.4988, 0, 0.5051], ["La", "1b", 0.4827, 0.5, 0.1675], ["La", "1b", 0.9916, 0.5, 0.6742], ["Ni", "1a", 0.1436, 0, 0.8172], ["Ni", "1a", 0.1996, 0, 0.1676], ["Ni", "1a", 0.6993, 0, 0.67], ["Ni", "1b", 0.2231, 0.5, 0.0735], ["Ni", "1b", 0.2246, 0.5, 0.2607], ["Ni", "1b", 0.2678, 0.5, 0.5818], ["Ni", "1b", 0.2708, 0.5, 0.7569], ["Ni", "1b", 0.4909, 0.5, 0.9869], ["Ni", "1b", 0.4949, 0.5, 0.3487], ["Ni", "1b", 0.7259, 0.5, 0.7614], ["Ni", "1b", 0.7276, 0.5, 0.5777], ["Ni", "1b", 0.7667, 0.5, 0.0794], ["Ni", "1b", 0.7668, 0.5, 0.2567], ["Ni", "1b", 0.992, 0.5, 0.8493], ["Ni", "1b", 0.9949, 0.5, 0.4905], ["Al", "1a", 0.1446, 0, 0.521], ["Al", "1a", 0.284, 0, 0.6743], ["Al", "1a", 0.3423, 0, 0.0236], ["Al", "1a", 0.3434, 0, 0.3122], ["Al", "1a", 0.6438, 0, 0.0188], ["Al", "1a", 0.6441, 0, 0.3172], ["Al", "1a", 0.793, 0, 0.1676], ["Al", "1a", 0.8452, 0, 0.5276], ["Al", "1a", 0.8518, 0, 0.8124], ["Al", "1b", 0.005, 0.5, 0.1675], ["Al", "1b", 0.2422, 0.5, 0.9116], ["Al", "1b", 0.2473, 0.5, 0.421], ["Al", "1b", 0.5061, 0.5, 0.6682], ["Al", "1b", 0.7445, 0.5, 0.9202], ["Al", "1b", 0.7482, 0.5, 0.4174]], "relaxed_in": "r²SCAN", "before_relaxation": {"source": "a guess, made by putting other elements into another crystal's structure, and relaxing or resizing it with learned potentials", "space_group": "Pm", "cell": {"a": 9.04, "b": 4.113, "c": 15.694, "beta": 90.08}, "sites": [["La", "1a", 0, 0, 0], ["La", "1a", 0.0016, 0, 0.3334], ["La", "1a", 0.4958, 0, 0.8322], ["La", "1a", 0.5025, 0, 0.5065], ["La", "1b", 0.4789, 0.5, 0.1676], ["La", "1b", 0.9907, 0.5, 0.6767], ["Ni", "1a", 0.1425, 0, 0.8169], ["Ni", "1a", 0.2016, 0, 0.1675], ["Ni", "1a", 0.7032, 0, 0.671], ["Ni", "1b", 0.2223, 0.5, 0.0714], ["Ni", "1b", 0.2248, 0.5, 0.2628], ["Ni", "1b", 0.269, 0.5, 0.5825], ["Ni", "1b", 0.2729, 0.5, 0.7568], ["Ni", "1b", 0.49, 0.5, 0.9852], ["Ni", "1b", 0.4971, 0.5, 0.3508], ["Ni", "1b", 0.7245, 0.5, 0.7629], ["Ni", "1b", 0.7298, 0.5, 0.5789], ["Ni", "1b", 0.767, 0.5, 0.0798], ["Ni", "1b", 0.7667, 0.5, 0.2567], ["Ni", "1b", 0.99, 0.5, 0.8516], ["Ni", "1b", 0.997, 0.5, 0.4911], ["Al", "1a", 0.1468, 0, 0.5214], ["Al", "1a", 0.2832, 0, 0.6743], ["Al", "1a", 0.3425, 0, 0.0223], ["Al", "1a", 0.3454, 0, 0.3146], ["Al", "1a", 0.6433, 0, 0.0195], ["Al", "1a", 0.6462, 0, 0.3177], ["Al", "1a", 0.7928, 0, 0.1678], ["Al", "1a", 0.8481, 0, 0.5272], ["Al", "1a", 0.8509, 0, 0.814], ["Al", "1b", 0.0052, 0.5, 0.1674], ["Al", "1b", 0.2417, 0.5, 0.9108], ["Al", "1b", 0.25, 0.5, 0.4227], ["Al", "1b", 0.5067, 0.5, 0.6688], ["Al", "1b", 0.7429, 0.5, 0.9216], ["Al", "1b", 0.7506, 0.5, 0.4177]]}}, "notes_on_the_results": {"notes": ["The relaxed crystal is itself among the listed phases, one built by analogy with a form of Y₂Ni₅Al₅.", "No lower state came from starting with parallel or opposed spins."]}, "run_times": {"relaxation_and_ground_state": ["The learned potential PET-OMat, first guess at the structure, which DFT may not use (36 atoms): 15 s on 4 vCPUs (AMD EPYC).", "r²SCAN single point, 12 runs: from 20 s (36 atoms, 72 k-points, light settings) to 4.7 min (72 atoms, 36 k-points, spin-polarised, light settings) on 16 vCPUs, summing to 19 min.", "r²SCAN relaxation (36 atoms, 72 k-points, 5 steps): 2.2 min on 16 vCPUs (Intel Xeon).", "r²SCAN single point with band energies (36 atoms, 84 k-points, bands at 132 k-points): 2.3 min on 16 vCPUs (Intel Xeon).", "Together these used 6.3 vCPU-hours."]}}